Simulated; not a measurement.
{"formula": "CsTl3Te2", "space_group": "Immm", "property": "Bader charges", "method": {"name": "r²SCAN+rVV10, with Bader's analysis of the density", "program": "our DFT code", "known_error": "In our tests on over 100 crystals, our DFT code's and VASP's mean charges of an element differed by 0.01 e in the median, and by about 0.3 e at most, in perchlorates, where our DFT code's match a calculation with all the electrons."}, "notes": ["A Bader charge is not an oxidation state: in a salt it's usually smaller, and in an alloy it also counts how the atoms share the space.", "Our own script averages the atoms' charges, and gives any maximum of the density on a bond between two like atoms of a non-metal or metalloid to those atoms.", "The values leave out spin–orbit coupling.", "The remaining notes are on the crystal's structure and ground state.", "Without spin–orbit coupling, a narrow gap in r²SCAN+rVV10 of a compound of Sb, Te, Hg or Tl can be too wide as well as too narrow."], "structure": {"cell": {"a": 4.774, "b": 11.944, "c": 16.532}, "sites": [["Cs", "4i", 0, 0, 0.122], ["Tl", "4g", 0, 0.3686, 0], ["Tl", "8l", 0, 0.1915, 0.3196], ["Te", "4h", 0, 0.3066, 0.5], ["Te", "4j", 0.5, 0, 0.3092]], "relaxed_in": "r²SCAN+rVV10", "starting_structure": "a calculated one from the Alexandria database"}, "values": {"mean_charges_e": {"Cs": 0.75, "Tl": 0.33, "Te": -0.87}, "mean_basin_volumes_Å3": {"Cs": 38.9, "Tl": 34.7, "Te": 46.2}}, "ground_state": {"method": "r²SCAN+rVV10", "program": "our DFT code", "energy_above_hull_meV_per_atom": 58, "magnetic_order": "none"}, "run_times": {"this_property": ["Our DFT code, r²SCAN+rVV10 single point with Bader charges (12 atoms, 96 k-points): 38 s on 4 vCPUs (AMD EPYC)."]}}